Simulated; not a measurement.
{"formula": "Mg3In", "space_group": "Pmmm", "property": "Bader charges", "method": {"name": "r²SCAN, with Bader's analysis of the density", "program": "our DFT code", "known_error": "In our tests on over 100 crystals, our DFT code's and VASP's mean charges of an element differed by 0.01 e in the median, and by about 0.3 e at most, in perchlorates, where our DFT code's match a calculation with all the electrons."}, "notes": ["Sites are numbered by element in the order of the structure's list, and are given only where an element's atoms differ by 0.05 e or more.", "A Bader charge is not an oxidation state: in a salt it's usually smaller, and in an alloy it also counts how the atoms share the space.", "Our own script averages the atoms' charges, and gives any maximum of the density on a bond between two like atoms of a non-metal or metalloid to those atoms.", "Electrons between the atoms, as in an electride, count as an atom's unless the density has a maximum there."], "structure": {"cell": {"a": 3.258, "b": 4.421, "c": 6.269}, "sites": [["Mg", "1a", 0, 0, 0], ["Mg", "2t", 0.5, 0.5, 0.2507], ["In", "1c", 0, 0, 0.5]], "relaxed_in": "r²SCAN", "starting_structure": "a calculated one from the Alexandria database"}, "values": {"mean_charges_e": {"Mg": 0.76, "In": -2.28}, "charges_of_unlike_sites_e": {"Mg1": 0.86, "Mg2": 0.71}, "mean_basin_volumes_Å3": {"Mg": 14.8, "In": 45.8}}, "ground_state": {"method": "r²SCAN", "program": "our DFT code", "energy_above_hull_meV_per_atom": 31, "magnetic_order": "none"}, "notes_on_the_results": {"notes": ["The remaining notes are on the crystal's structure and ground state.", "The crystal lies 31 meV per atom above another structure of this formula, one from the Materials Project in space group R-3m."]}, "run_times": {"this_property": ["Our DFT code, r²SCAN single point with Bader charges (4 atoms, 2,310 k-points): 44 s on 4 vCPUs (Intel Xeon)."]}}